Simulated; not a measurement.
{"material": "amorphous SiO₂/largely crystalline HfO₂ with an oxide layer of 50% Be and 50% Sn", "family": "dipole layers between amorphous silica and largely crystalline hafnia", "design": {"dopant": "Sn", "codopant": "Be", "share": 50}, "added_cations_1e14_per_cm2": {"Be": 3.63, "Sn": 3.63}, "method": "Learned potentials made this structure. NEP89 quenched the two films, and PET-MAD relaxed them, and then, with every mass set to 25 u, melted the middle of the stack at 5000 K, held it at 3200 K for 4.5 ps, cooled it to 1400 K in 9 ps and then to 100 K, and relaxed it. r²SCAN at 500 eV (PAW, Γ point, dipole correction) then relaxed it for up to 12 steps, towards 0.12 eV/Å. Atoms tagged 0 stayed where the potentials put them, and those tagged 2 moved as one body. The undoped stacks' and crystalline oxides' values were calculated beforehand in the DFT code, with the same PAW files. A threshold shift is the vacuum step of a blank, which is the same stack with a layer of HfO₂, less this stack's.", "check_against_measurements": "This method missed its check: for six elements, differences between mean shifts were 0.32 V off, where 0.25 was allowed and predicting no change gives 0.44. That supports a large change's direction, and not its size. The other quantities are unchecked. No measured shift was compared for Be. No measured shift was compared for Sn.", "limits": "There is no silicon channel, gate metal or fixed charge, and the layer was put at the interface by hand. The potentials have no explicit long-range electrostatics. PET-MAD's energies favour large dipoles more than r²SCAN's do, so it probably exaggerates differences between layers. The slab's free faces can set its gap. The melt's height is fixed by an assumed volume for each oxide, which the added thickness mostly repeats.", "note": "This is one small glass. Its step scatters from glass to glass by 0.6 to 1.2 V, depending on the layer, so only the mean of many is a prediction. A state's shares are as the DFT code divides it among the atoms, and another division would give other shares.", "zero_of_the_shifts": "The blank only adds HfO₂ to HfO₂, which should shift nothing, yet its vacuum step lies 0.26 ± 0.05 V from that of the stack with no layer, for an unknown cause. So the zero of these shifts is unsure by about that much, and those from the blank were mostly more negative than the measured ones.", "threshold_shift_of_all_cells_V": {"mean": -0.002, "standard_error": 0.074, "cells": 120, "mean_from_the_stack_with_no_layer": 0.257}, "left_out_of_the_mean_because": "the gap was under 0.2 eV", "r2SCAN": {"vacuum_step_hafnia_less_silica_eV": 0.324, "slab_gap_eV": 0.012, "highest_filled_state_shares": {"Si": 0.0, "O": 0.95, "Hf": 0.04, "Be": 0.0, "Sn": 0.01}, "lowest_empty_state_shares": {"Si": 0.05, "O": 0.56, "Hf": 0.0, "Be": 0.0, "Sn": 0.38}, "threshold_shift_V": -1.572, "largest_force_left_eV_per_angstrom": 0.063, "dopants": {"Be": {"effective_coordination_number": 3.18, "oxygen_bond_angstrom": 1.572, "share_of_its_oxygens_on_Si": 0.46, "share_of_its_oxygens_on_Hf": 0.69}, "Sn": {"effective_coordination_number": 5.0, "oxygen_bond_angstrom": 2.082, "share_of_its_oxygens_on_Si": 0.61, "share_of_its_oxygens_on_Hf": 0.44}}, "Si_O_Si_bridges": 36, "oxygens_on_one_Si": 24, "O_O_bonds": 0}, "structure_from_the_learned_potentials": {"cell_angstrom": [10.5, 10.5, 28.0], "elements": "Si O O O O O O Si O Si O O Si O Si Si O O O O O O O Si O Si Si Si O Si O O Si O Si O O O Si Si O O O O O O Si Si O O O O O O Si Si O O O O O Si Si O O O O Si O Si O Si Hf O O Hf O O Hf Hf Hf O O Hf O O Hf O O O O O O Hf Hf O O Hf O O O O O O O O Hf O O Hf O O Hf Hf O O Hf O O O O O O Hf O Hf O O O Hf O O O Hf Hf Hf Hf O O O O O Hf Hf Be O O Be Sn O O O O O Be O O Sn O Sn Sn O Be O", "tags": "11101010101011101001100101010110001111101001011000011100110100110100000121111222111222112121221211121112111222122122121122212111121221212121222211111111111111111111", "positions_angstrom": [[7.486, 2.577, 10.541], [9.029, 2.057, 10.58], [9.751, 6.268, 13.723], [4.388, 4.452, 5.903], [3.948, 0.107, 15.579], [7.135, 4.186, 5.836], [6.001, 1.886, 14.562], [8.097, 5.47, 6.212], [6.449, 8.321, 12.536], [2.338, 1.19, 5.647], [6.576, 1.572, 9.593], [5.652, 2.505, 7.28], [5.592, 7.618, 9.491], [6.819, 6.554, 9.775], [6.137, 8.022, 14.09], [0.326, 8.301, 8.272], [4.06, 3.805, 12.5], [5.387, 7.601, 7.881], [7.51, 8.94, 6.814], [1.122, 5.056, 12.317], [0.114, 8.656, 12.027], [2.685, 3.723, 7.615], [7.8, 0.941, 7.405], [6.686, 3.14, 15.316], [9.202, 10.196, 5.259], [6.646, 9.574, 11.511], [0.176, 9.542, 5.59], [1.155, 10.494, 18.089], [9.549, 5.746, 5.511], [0.105, 1.804, 10.425], [4.492, 6.001, 17.098], [5.148, 8.707, 5.619], [6.307, 1.23, 8.052], [0.181, 9.492, 7.204], [8.94, 7.473, 14.527], [9.386, 0.718, 15.698], [8.278, 9.824, 11.308], [1.784, 8.365, 9.093], [7.298, 5.239, 8.951], [5.132, 10.328, 5.875], [6.802, 2.736, 11.956], [1.743, 5.409, 5.675], [5.978, 4.854, 8.117], [5.873, 4.438, 14.796], [0.517, 6.892, 7.482], [3.125, 1.768, 9.558], [9.78, 9.382, 10.838], [0.481, 6.482, 5.908], [0.49, 7.967, 5.122], [2.345, 2.781, 5.19], [3.814, 0.568, 5.33], [6.138, 9.05, 10.045], [9.704, 8.511, 9.442], [0.253, 0.196, 10.445], [2.765, 4.144, 6.045], [6.256, 7.944, 6.55], [7.679, 4.03, 9.892], [2.07, 5.731, 9.632], [8.501, 5.274, 7.787], [4.946, 8.972, 17.203], [6.557, 0.323, 5.212], [7.849, 10.387, 6.143], [1.321, 8.945, 13.17], [9.751, 5.724, 10.873], [1.267, 0.123, 5.018], [0.686, 2.653, 9.067], [5.297, 0.058, 7.501], [2.272, 2.344, 8.361], [1.971, 1.234, 7.231], [5.749, 4.013, 6.726], [7.004, 6.656, 5.932], [5.377, 10.148, 16.09], [10.008, 2.133, 22.547], [4.402, 1.061, 18.674], [6.487, 3.111, 16.953], [5.658, 5.477, 18.81], [8.815, 2.48, 17.67], [3.61, 3.882, 22.974], [2.168, 7.38, 21.452], [4.758, 5.63, 22.54], [0.733, 4.64, 10.348], [0.946, 10.23, 14.196], [7.217, 7.305, 19.32], [10.006, 5.632, 22.555], [6.008, 5.631, 20.955], [6.05, 0.38, 22.921], [1.056, 5.618, 18.625], [1.888, 3.892, 19.203], [8.858, 7.383, 22.982], [6.4, 0.566, 16.958], [8.862, 0.389, 22.982], [1.983, 0.667, 19.297], [8.859, 3.881, 22.977], [4.757, 9.127, 22.546], [3.269, 7.764, 17.767], [0.758, 9.125, 20.97], [4.591, 3.711, 18.835], [8.466, 7.007, 17.652], [4.788, 7.182, 14.366], [0.801, 3.884, 22.92], [6.168, 9.418, 14.894], [9.128, 9.002, 14.2], [7.317, 5.424, 17.454], [3.286, 9.129, 21.158], [2.143, 7.153, 19.312], [1.204, 1.327, 17.043], [9.952, 2.798, 15.942], [8.537, 2.133, 21.158], [0.802, 0.382, 22.92], [7.423, 7.382, 21.448], [2.467, 4.963, 14.597], [3.61, 7.38, 22.972], [10.009, 9.131, 22.557], [4.328, 5.479, 15.194], [8.536, 9.134, 21.171], [3.282, 5.63, 21.157], [6.006, 2.092, 18.731], [0.764, 2.131, 20.964], [3.233, 2.681, 16.37], [7.213, 0.388, 19.308], [0.756, 5.635, 20.968], [3.288, 2.129, 21.163], [6.051, 3.887, 22.92], [2.934, 2.38, 18.302], [3.61, 0.378, 22.976], [6.163, 8.986, 18.861], [3.149, 1.635, 13.405], [5.648, 0.256, 11.986], [9.672, 7.173, 15.986], [7.424, 0.383, 21.454], [4.762, 7.43, 19.153], [8.535, 5.633, 21.167], [6.05, 7.377, 22.916], [8.5, 0.382, 17.482], [7.421, 3.883, 21.448], [2.392, 1.201, 15.236], [4.757, 2.13, 22.553], [10.11, 10.139, 18.331], [6.011, 2.137, 20.97], [1.93, 6.483, 16.899], [0.8, 7.382, 22.93], [6.011, 9.126, 20.963], [2.172, 3.88, 21.448], [2.173, 0.379, 21.449], [10.234, 5.847, 12.312], [0.929, 2.699, 11.498], [7.76, 8.915, 17.497], [7.72, 3.824, 17.81], [0.874, 6.09, 15.225], [2.028, 9.31, 17.429], [8.289, 3.336, 15.064], [9.815, 6.404, 18.818], [4.087, 7.492, 10.062], [0.918, 2.645, 14.509], [9.944, 10.179, 14.688], [7.374, 7.099, 14.662], [2.611, 9.313, 12.278], [3.179, 9.866, 10.372], [7.139, 3.864, 19.314], [2.162, 3.479, 13.073], [5.116, 2.076, 12.78], [1.517, 7.675, 14.155], [2.668, 7.101, 9.542], [0.171, 4.622, 16.557]]}, "structure_after_r2SCAN": {"cell_angstrom": [10.5, 10.5, 28.0], "elements": "Si O O O O O O Si O Si O O Si O Si Si O O O O O O O Si O Si Si Si O Si O O Si O Si O O O Si Si O O O O O O Si Si O O O O O O Si Si O O O O O Si Si O O O O Si O Si O Si Hf O O Hf O O Hf Hf Hf O O Hf O O Hf O O O O O O Hf Hf O O Hf O O O O O O O O Hf O O Hf O O Hf Hf O O Hf O O O O O O Hf O Hf O O O Hf O O O Hf Hf Hf Hf O O O O O Hf Hf Be O O Be Sn O O O O O Be O O Sn O Sn Sn O Be O", "tags": "11101010101011101001100101010110001111101001011000011100110100110100000121111222111222112121221211121112111222122122121122212111121221212121222211111111111111111111", "positions_angstrom": [[7.524, 2.61, 10.518], [9.071, 2.115, 10.444], [9.87, 6.18, 13.546], [4.388, 4.452, 5.903], [4.043, -0.036, 15.371], [7.135, 4.186, 5.836], [6.093, 1.731, 14.434], [8.097, 5.47, 6.212], [6.5, 8.314, 12.323], [2.338, 1.19, 5.647], [6.586, 1.63, 9.572], [5.652, 2.505, 7.28], [5.669, 7.74, 9.461], [6.794, 6.589, 9.768], [6.234, 7.924, 13.879], [0.326, 8.301, 8.272], [4.11, 3.718, 12.296], [5.387, 7.601, 7.881], [7.51, 8.94, 6.814], [1.293, 5.041, 12.185], [0.192, 8.651, 11.885], [2.685, 3.723, 7.615], [7.8, 0.941, 7.405], [6.772, 3.009, 15.166], [9.202, 10.196, 5.259], [6.705, 9.626, 11.389], [0.176, 9.542, 5.59], [1.239, 10.32, 17.91], [9.549, 5.746, 5.511], [0.133, 1.848, 10.381], [4.636, 5.861, 16.89], [5.148, 8.707, 5.619], [6.307, 1.23, 8.052], [0.181, 9.492, 7.204], [9.033, 7.366, 14.352], [9.457, 0.602, 15.534], [8.338, 9.932, 11.28], [1.82, 8.475, 9.072], [7.291, 5.265, 8.954], [5.132, 10.328, 5.875], [6.919, 2.628, 11.969], [1.743, 5.409, 5.675], [5.978, 4.854, 8.117], [5.935, 4.277, 14.592], [0.517, 6.892, 7.482], [3.116, 1.59, 9.529], [9.808, 9.432, 10.786], [0.481, 6.482, 5.908], [0.49, 7.967, 5.122], [2.345, 2.781, 5.19], [3.814, 0.568, 5.33], [6.34, 9.151, 9.863], [9.701, 8.525, 9.417], [0.302, 0.234, 10.373], [2.765, 4.144, 6.045], [6.256, 7.944, 6.55], [7.643, 4.105, 9.96], [2.306, 5.841, 9.535], [8.501, 5.274, 7.787], [5.031, 8.828, 17.022], [6.557, 0.323, 5.212], [7.849, 10.387, 6.143], [1.385, 8.889, 13.041], [9.962, 5.732, 10.686], [1.267, 0.123, 5.018], [0.756, 2.704, 9.031], [5.297, 0.058, 7.501], [2.272, 2.344, 8.361], [1.971, 1.234, 7.231], [5.749, 4.013, 6.726], [7.004, 6.656, 5.932], [5.462, 10.005, 15.921], [10.076, 1.93, 22.362], [4.477, 0.875, 18.478], [6.567, 2.974, 16.791], [5.764, 5.294, 18.627], [8.909, 2.338, 17.507], [3.678, 3.678, 22.789], [2.235, 7.177, 21.267], [4.826, 5.427, 22.355], [0.982, 4.695, 10.245], [1.018, 10.148, 14.053], [7.308, 7.121, 19.138], [10.074, 5.429, 22.37], [6.076, 5.428, 20.77], [6.118, 0.177, 22.736], [1.14, 5.448, 18.443], [1.952, 3.713, 19.041], [8.926, 7.18, 22.797], [6.491, 0.425, 16.781], [8.929, 0.186, 22.797], [2.041, 0.496, 19.135], [8.927, 3.678, 22.792], [4.824, 8.924, 22.36], [3.375, 7.605, 17.61], [0.825, 8.922, 20.785], [4.664, 3.541, 18.668], [8.572, 6.857, 17.507], [4.89, 7.07, 14.12], [0.869, 3.68, 22.735], [6.27, 9.288, 14.721], [9.222, 8.896, 14.031], [7.47, 5.249, 17.291], [3.353, 8.926, 20.973], [2.251, 6.952, 19.132], [1.278, 1.164, 16.882], [10.018, 2.68, 15.8], [8.605, 1.93, 20.973], [0.869, 0.179, 22.735], [7.491, 7.179, 21.263], [2.559, 4.868, 14.461], [3.677, 7.177, 22.788], [10.076, 8.928, 22.372], [4.441, 5.387, 15.002], [8.604, 8.931, 20.986], [3.35, 5.428, 20.972], [6.081, 1.908, 18.563], [0.832, 1.928, 20.78], [3.317, 2.54, 16.226], [7.299, 0.203, 19.125], [0.824, 5.432, 20.783], [3.356, 1.926, 20.978], [6.118, 3.684, 22.735], [3.027, 2.224, 18.162], [3.678, 0.175, 22.791], [6.255, 8.806, 18.678], [3.224, 1.555, 13.274], [5.56, 0.224, 11.764], [9.758, 7.064, 15.807], [7.492, 0.18, 21.269], [4.868, 7.25, 18.968], [8.603, 5.43, 20.982], [6.117, 7.174, 22.731], [8.582, 0.215, 17.318], [7.489, 3.68, 21.263], [2.483, 1.077, 15.123], [4.824, 1.927, 22.368], [10.198, 9.944, 18.132], [6.078, 1.934, 20.785], [2.04, 6.358, 16.715], [0.868, 7.18, 22.745], [6.078, 8.923, 20.778], [2.24, 3.677, 21.262], [2.241, 0.176, 21.264], [10.396, 5.806, 12.159], [1.012, 2.684, 11.428], [7.843, 8.755, 17.306], [7.808, 3.652, 17.648], [0.966, 6.002, 15.076], [2.142, 9.161, 17.253], [8.371, 3.218, 14.903], [9.957, 6.331, 18.651], [4.121, 7.865, 10.039], [1.007, 2.533, 14.375], [10.013, 10.081, 14.538], [7.47, 6.975, 14.385], [2.672, 9.311, 12.115], [3.096, 9.932, 10.296], [7.22, 3.678, 19.139], [2.251, 3.399, 12.999], [5.168, 2.033, 12.713], [1.628, 7.582, 13.944], [2.761, 7.245, 9.507], [0.26, 4.52, 16.401]]}, "run_times": ["melt and quench of 2 cells with the learned potential PET-MAD, 64 runs (164 atoms): 2,167 to 7,486 s each on 4 vCPUs (AMD EPYC, Intel Xeon).", "r²SCAN relaxation, 128 runs (164 atoms): 135 to 988 s each on 16 vCPUs (AMD EPYC, Intel Xeon).", "HSE06 single point, 4 runs (164 atoms): 730 to 1,393 s each on 16 vCPUs (AMD EPYC, Intel Xeon)."]}